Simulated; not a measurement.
{"formula": "Bi3InSn2Se8", "space_group": "C2/m", "property": "dielectric response", "method": {"name": "r²SCAN perturbation theory for the field, and r²SCAN+rVV10 finite displacements for the vibrations, at 0 K", "program": "dft", "known_error": "In our tests of r²SCAN on salts of Pb or Bi, without spin–orbit coupling, the static permittivity was typically 17% from the measured one and up to 68% (12 crystals), and the electronic permittivity was typically 26% too low where it was over 10 (6 crystals)."}, "notes": ["The indices and the reflectance, at normal incidence, hold well below the gap and above the vibrations, and the polarisability is by Clausius and Mossotti's relation. A single permittivity is a mean over directions, and the single index and the reflectance follow from the mean electronic permittivity. The principal indices are listed lowest first, and the birefringence is their spread.", "Tensors have x along a and y in the plane of a and b, and a Born tensor is that of the atom at its site's listed position, with a row for each direction of the field. An element's sites are numbered in the structure's order.", "The listed frequencies are harmonic, at Γ and transverse, with each degenerate set given once. Stability away from Γ wasn't calculated.", "The remaining notes are on the crystal's structure and ground state.", "Without spin–orbit coupling, the gap in r²SCAN+rVV10 of a compound of Pb, Bi or Po can be far wider than the real one, as it is in PbTe and Bi₂Te₃.", "With spin–orbit coupling a gap in r²SCAN+rVV10 is usually too narrow, so it needn't be nearer the real one than the gap without."], "caution": "Some of these results are doubtful; see the notes after them.", "values": {"static_permittivity": 52.8, "electronic_permittivity": 15.2, "ionic_permittivity": 37.6, "refractive_index": 3.9, "principal_refractive_indices": [3.543, 3.934, 4.191], "birefringence": 0.649, "reflectance_below_the_gap": 0.35, "electronic_polarisability_Å3_per_formula_unit": 78.0, "static_permittivity_tensor": [[60.0, 0, -15.9], [0, 64.9, 0], [-15.9, 0, 33.7]], "electronic_permittivity_tensor": [[15.3, 0, -0.6], [0, 17.6, 0], [-0.6, 0, 12.7]], "born_charges_e": [{"site": "Bi1", "mean": 6.17, "tensor": [[7.23, 0, -2.3], [0, 7.75, 0], [-0.87, 0, 3.53]]}, {"site": "Bi2", "mean": 5.53, "tensor": [[5.16, 0, -1.44], [0, 6.23, 0], [-0.78, 0, 5.2]]}, {"site": "In", "mean": 4.4, "tensor": [[4.72, 0, 0.57], [0, 4.79, 0], [1.56, 0, 3.68]]}, {"site": "Sn", "mean": 3.38, "tensor": [[3.62, 0, 0.06], [0, 3.85, 0], [-0.93, 0, 2.66]]}, {"site": "Se1", "mean": -3.11, "tensor": [[-3.32, 0, 1.28], [0, -4.26, 0], [0.46, 0, -1.75]]}, {"site": "Se2", "mean": -3.2, "tensor": [[-3.43, 0, -0.05], [0, -3.36, 0], [0.03, 0, -2.81]]}, {"site": "Se3", "mean": -4.6, "tensor": [[-4.9, 0, -0.44], [0, -6.02, 0], [-0.64, 0, -2.88]]}, {"site": "Se4", "mean": -3.28, "tensor": [[-3.1, 0, 1.45], [0, -2.71, 0], [1.51, 0, -4.02]]}], "infrared_active_frequencies_cm-1": [23, 27, 47, 52, 58, 61, 63, 79, 83, 91, 102, 105, 122, 134, 135, 137, 145, 158, 171, 179, 186], "permittivity_that_each_adds": [0.05, 0.6, 0.37, 2.81, 0.02, 5.14, 0.17, 7.05, 12.3, 1.25, 0.95, 3.16, 0.8, 0.02, 0.58, 0.08, 1.59, 0.31, 0.05, 0.29, 0.06], "other_optical_frequencies_cm-1": [38, 44, 48, 53, 71, 83, 99, 102, 119, 122, 127, 131, 149, 155, 160, 170, 174, 184], "highest_polar_longitudinal_frequency_cm-1": 198}, "structure": {"cell": {"a": 13.636, "b": 4.123, "c": 15.429, "beta": 114.09}, "sites": [["Bi", "2a", 0, 0, 0], ["Bi", "4i", 0.3495, 0, 0.1396], ["In", "2d", 0, 0.5, 0.5], ["Sn", "4i", 0.2819, 0, 0.6428], ["Se", "4i", 0.0028, 0, 0.1918], ["Se", "4i", 0.1184, 0, 0.4648], ["Se", "4i", 0.3354, 0, 0.9365], ["Se", "4i", 0.3397, 0, 0.3209]], "relaxed_in": "r²SCAN+rVV10", "starting_structure": "a calculated one from the Open Quantum Materials Database"}, "ground_state": {"method": "r²SCAN+rVV10", "program": "dft", "energy_above_hull_meV_per_atom": 8, "magnetic_order": "none"}, "notes_on_the_results": {"notes": ["The least direct gap is only 0.56 eV in r²SCAN+rVV10, whose gaps are usually too narrow, and spin–orbit coupling is left out, so the electronic permittivity and the figures that follow from it may be far off.", "Of the 37.6 that the ions add to the mean permittivity, 12.3 comes from the vibration at 83 cm⁻¹ (kinetic energy 68% Se and 32% Bi), 7.05 from that at 79 cm⁻¹ (75% Se, 12% Bi and 11% In) and 5.14 from that at 61 cm⁻¹ (57% Bi and 29% Se). The lowest vibration that adds 0.1 or more is at 27 cm⁻¹ (37% Se, 29% Bi, 19% Sn and 15% In), and adds 0.60. The polar vibrations' mean frequency, weighted by what each adds and taken over inverse squares, is 73 cm⁻¹.", "The lowest optical vibration's kinetic energy is 35% Se, 30% Bi, 25% Sn and 10% In, and the highest one's 70% Se, 15% Sn and 12% In.", "Spin–orbit coupling closes the gap in r²SCAN+rVV10, so these values, which leave it out, may be far off.", "The structure's symmetry forbids piezoelectricity.", "The remaining notes are on the crystal's structure and ground state.", "Spin–orbit coupling takes the ground state's density of states at the Fermi level from 0.00 to 0.03 per eV per atom."]}, "run_times": {"this_property": ["r²SCAN+rVV10 finite-difference Γ-point phonons with their ground state (14 atoms, 135 k-points): 18 s on one H100 GPU.", "r²SCAN DFPT permittivity and Born charges with their ground state (14 atoms, 135 k-points, 270-point k-mesh for the density and further k-points of its own for the field's response): 10 s on one H100 GPU.", "Together these used 28 s of an H100."]}}